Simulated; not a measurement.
{"formula": "Sr2ZnSb2", "space_group": "Cmc2_1", "property": "band gap under pressure", "method": {"name": "r²SCAN+rVV10, from cells of slightly less and more volume with the shape and atoms relaxed, at 0 K", "program": "dft", "known_error": "In our tests of r²SCAN on nine mostly stiff crystals without moments, the gap's dE/d ln V was on average 1.0 eV from the measured one and its dE/dP 7 meV per GPa, though a soft crystal's error per GPa can be many times that."}, "notes": ["The slopes leave out spin–orbit coupling, which can change them.", "The remaining notes are on the crystal's structure and ground state.", "Without spin–orbit coupling, a narrow gap in r²SCAN+rVV10 of a compound of Sb, Te, Hg or Tl can be too wide as well as too narrow.", "With spin–orbit coupling a gap in r²SCAN+rVV10 is usually too narrow, so it needn't be nearer the real one than the gap without."], "values": {"gap_slope_with_pressure_meV_per_GPa": -42.8, "gap_slope_with_log_volume_eV": 1.54, "least_direct_gap_slope_with_log_volume_eV": -1.44, "hydrostatic_bulk_modulus_GPa": 36.0}, "structure": {"cell": {"a": 4.641, "b": 17.442, "c": 7.847}, "sites": [["Sr", "4a", 0, 0.0257, 0], ["Sr", "4a", 0, 0.2072, 0.3169], ["Zn", "4a", 0, 0.4117, 0.1493], ["Sb", "4a", 0, 0.1641, 0.7284], ["Sb", "4a", 0, 0.4339, 0.7873]], "relaxed_in": "r²SCAN+rVV10", "starting_structure": "a calculated one from the Open Quantum Materials Database"}, "ground_state": {"method": "r²SCAN+rVV10", "program": "dft", "energy_above_hull_meV_per_atom": 23, "band_gap_eV": 0.71, "band_gap_with_spin_orbit_eV": 0.55, "magnetic_order": "none"}, "notes_on_the_results": {"notes": ["With 2% less and more volume (steps of 0.02 in ln V), and the shape and atoms relaxed, the pressure changes by +0.74 and −0.70 GPa, which is a bulk modulus of 36.0 GPa. Each 1% of volume changes a by 0.14%, b by 0.22% and c by 0.64%.", "The r²SCAN+rVV10 gap changes by −33 meV when squeezed and by +29 meV when stretched, so dE/d ln V is 1.54 eV and dE/dP is −42.8 meV per GPa.", "The least direct gap changes by +26 meV when squeezed and by −32 meV when stretched, so its dE/d ln V is −1.44 eV and its dE/dP is 39.9 meV per GPa.", "The remaining notes are on the crystal's structure and ground state.", "The crystal lies 23 meV per atom above another structure of this formula, one built by analogy with a form of Ba₂ZnSb₂, in space group Ibam."]}, "run_times": {"this_property": ["r²SCAN+rVV10 relaxation in a fixed cell, 8 runs (10 atoms, 144 k-points): from 10 s (1 step) to 22 s (4 steps) on 16 vCPUs, summing to 2.2 min.", "r²SCAN+rVV10 single point with band energies, 2 runs (10 atoms, 80 k-points, bands at 30 k-points): 23 to 26 s each on 4 vCPUs (AMD EPYC).", "r²SCAN+rVV10 single point with band energies (10 atoms, 80 k-points, bands at 30 k-points): 9 s on 16 vCPUs (AMD EPYC).", "Together these used 42 vCPU-minutes."]}}